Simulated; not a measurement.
{"formula": "La5InSi2", "space_group": "I4/mcm", "property": "Bader charges", "method": {"name": "r²SCAN, with Bader's analysis of the density", "program": "our DFT code", "known_error": "In our tests on over 100 crystals, our DFT code's and VASP's mean charges of an element differed by 0.01 e in the median, and by about 0.3 e at most, in perchlorates, where our DFT code's match a calculation with all the electrons."}, "notes": ["A Bader charge is not an oxidation state: in a salt it's usually smaller, and in an alloy it also counts how the atoms share the space.", "Our own script averages the atoms' charges, and gives any maximum of the density on a bond between two like atoms of a non-metal or metalloid to those atoms."], "caution": "Some of these results are doubtful; see the notes after them.", "values": {"mean_charges_e": null}, "structure": {"cell": {"a": 8.13, "c": 14.809}, "sites": [["La", "4c", 0, 0, 0], ["La", "16l", 0.1775, 0.6775, 0.1396], ["In", "4a", 0, 0, 0.25], ["Si", "8h", 0.3875, 0.8875, 0]], "relaxed_in": "r²SCAN", "starting_structure": "a calculated one from the Alexandria database"}, "ground_state": {"method": "r²SCAN", "program": "our DFT code", "energy_above_hull_meV_per_atom": 0, "magnetic_order": "ferromagnetic", "kind_of_order_is_decided_in_this_method": false}, "notes_on_the_results": {"notes": ["A run for this analysis departs from the ground state's: a moment differs by 0.17 μB. So one of the two isn't converged, or they are in different states. For that reason its figures, which follow, don't count as the crystal's values.", "Bader charges, in e, as each element's mean: La +1.07, In −2.02 and Si −1.67.", "The atoms' regions have mean volumes, in Å³, of: La 28.2, In 43.1 and Si 30.3.", "The remaining notes are on the crystal's structure and ground state.", "DFT often gives a metal weak moments that the real one lacks, so this one's may not be real."]}, "run_times": {"this_property": ["Our DFT code, r²SCAN single point with Bader charges, 2 runs (16 atoms, 200 k-points, spin-polarised): 68 s to 2.0 min each on 16 vCPUs (AMD EPYC)."]}}